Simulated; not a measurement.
{"film": "organosilicate glass (SiCOH) with CH₂ as a quarter of its bridges", "gas": "NO", "method": "Plane-wave PAW DFT in VASP 6.6.1, at Γ, in fixed periodic cells with one neutral molecule or atom of the gas. The learned potential PET-MAD-S 1.6, with D3, proposed the sites and paths, and chose the optimiser's steps. It knows no spin, so it was shown N₂ in place of NO. The search can therefore miss places where NO takes an electron from the film or reacts with it. Any structure here was then relaxed on r²SCAN+rVV10's own forces, with a cutoff of 400 eV and VASP's standard PAW datasets for most non-metals. Those settings also gave the vibrations, and leave multiple bonds such as N₂'s about 1% too long. Energies are single points at those structures, with more accurate datasets and a cutoff of 600 eV, in r²SCAN+rVV10, rev-vdW-DF2, PBE0-D3(BJ) and r²SCAN. The last lacks long-range dispersion, and any of them may prefer another site or path than the first's. NO is held in its doublet, and DFT tried it both ways round at each proposed place. Energies have no zero-point or thermal term, unless they say so.", "cells": "The film is modelled by 5 periodic cells, with no surface, which were chosen from 12 for a low energy and a wide gap. Each was built from chosen groups, with no dangling bond, by Wooten, Winer and Weaire's bond switching on our own rough springs, at a chosen 1.75 g/cm³, so its chemistry is assumed, and a deposited film has more defects. The learned potential PET-MAD-S 1.6 then relaxed each, with or without a brief anneal, and kept whichever of 50 or more local disturbances lowered it, and r²SCAN+rVV10 relaxed it to zero stress. This case tried 5 of them, with their atoms relaxed again in VASP.", "check_against_measurements": "This case has no verdict of its own. r²SCAN+rVV10's medians, with zero-point energy, were compared with measurements by marks that were set beforehand. For He, Ne, H₂, O₂, Ar and N₂ in plain, melt-quenched amorphous SiO₂ they're 0.07 eV from silica glass's heats of solution on average, and five bind too strongly. That passes the mark of 0.1 eV, but is 64% of their mean size, so it shows little more than that they're small. SiO₂ of ordinary density that was built by bond switching does the same.", "known_errors": "These are in r²SCAN+rVV10, with percentages of the values' mean size. A case's cells scatter by 0.12 eV (33%) on average, as a standard deviation, so a median of five is itself rough. In cells of 22 films, nearly all of light elements, eight k-points, relaxing at the final settings, or single points in a second code (our DFT code) each moved the value by at most 0.006 eV (under 2%) on average, as did eight copies of the cell with one molecule, in the learned potential. A harder search from another seed found a site more than 0.05 eV lower in 1 of 30 cells, by 0.38 eV (57% of that one).", "film_alone": {"atoms_in_a_cell": {"Si": 32, "C": 16, "O": 48, "H": 32}, "density_g_per_cm3": 1.84, "median_gap_at_Γ_eV": {"r²SCAN+rVV10": 5.43, "rev-vdW-DF2": 4.61, "PBE0-D3(BJ)": 7.08, "r²SCAN": 5.59}}, "definitions": "A cell's energy of solution is that of moving one molecule or atom from the vacuum to the lowest site found in that cell, and is negative where it binds. The gas has to stay whole, with no new covalent bond, though it may bind to a metal's ion, and H₂O, NH₃, HF and H₂ to any cation. The potential relaxed it from dozens of starts in each cell, and r²SCAN+rVV10 from the lowest few of those. A real film also has rare sites that cells so small lack, which could hold the first of a gas more tightly. The gas's vibrations are harmonic, with the film held. One whose force constant is negative or under 0.05 eV/Å² is listed as soft, and is raised to that wherever it's used. The film's strain energy is that of its atoms as they stand, with the gas taken away, minus the relaxed film's. Two of the film's atoms count as bonded up to 0.33 Å beyond their covalent radii's sum, but not a metal to a metal, Si or Ge, nor two cations that only share an edge. A bond is listed as broken or made only if their distance also changes by more than 0.5 Å.", "cells_with_a_value": 5, "doubts": ["Some of these results are doubtful; see the notes after them."], "free_gas_in_r²SCAN+rVV10": {"bonds_Å": [1.165], "wavenumbers_per_cm": [1990]}, "median_energy_of_solution_eV": {"r²SCAN+rVV10": -0.32, "rev-vdW-DF2": -0.29, "PBE0-D3(BJ)": -0.28, "r²SCAN": -0.12}, "methods_with_dispersion_agree": {"on_the_sign": true, "spread_eV": 0.04, "as_a_percent_of_r²SCAN+rVV10's": 12}, "r²SCAN+rVV10's_median_with_the_gas's_zero-point_energy_eV": -0.29, "by_cell": {"cell 1": {"energy_above_the_free_gas_eV": {"r²SCAN+rVV10": -0.35, "rev-vdW-DF2": -0.33, "PBE0-D3(BJ)": -0.3, "r²SCAN": -0.14}, "r²SCAN+rVV10": {"zero-point_energy_above_the_free_gas's_eV": 0.02, "gas's_wavenumbers_per_cm": [40, 50, 60, 70, 130, 1970], "gas's_bonds_Å": [1.166], "nearest_contacts_Å": "N···H 2.64, O···H 2.76, N···H 2.76, O···H 3.02, N···O 3.06, N···O 3.08", "gas's_Bader_charge": -0.02, "gas's_share_of_its_free_spin": 0.99, "from_its_centre_to_the_untouched_film's_nearest_atom_Å": 2.94, "film's_largest_move_Å": "H 0.17", "film's_strain_energy_eV": 0.01, "film's_bonds_changed": "none", "gas's_atoms_from_its_centre_Å": "N 0.44 -0.17 0.40; O -0.39 0.15 -0.35", "film's_atoms_within_4_Å_of_that_centre": "H -2.40 1.18 1.21; H -0.53 -0.68 2.93; H 2.28 0.79 -1.97; H 2.90 -0.63 1.25; H -0.22 2.21 2.34; O -1.50 -2.78 -0.98; O -0.11 -3.09 1.22; O 2.30 2.16 1.10; H -0.87 -0.65 -3.23; H -3.04 -1.41 1.04; H 3.52 0.41 -0.79; H 1.43 -3.13 -1.24; C 3.16 1.21 -1.46; Si -1.58 -3.31 0.55; O 1.33 3.33 -1.06; Si 2.64 2.65 -0.42; C -0.76 -1.60 3.47; Si -0.75 -2.99 -2.43; C -3.18 1.96 1.34; H 1.58 -2.33 -2.81"}}, "cell 2": {"energy_above_the_free_gas_eV": {"r²SCAN+rVV10": -0.32, "rev-vdW-DF2": -0.29, "PBE0-D3(BJ)": -0.28, "r²SCAN": -0.12}, "r²SCAN+rVV10": {"zero-point_energy_above_the_free_gas's_eV": 0.02, "gas's_wavenumbers_per_cm": [40, 50, 90, 100, 100, 1980], "gas's_bonds_Å": [1.166], "nearest_contacts_Å": "O···H 2.57, O···H 2.88, N···O 3.05, N···O 3.19, O···O 3.20, O···H 3.22", "gas's_Bader_charge": -0.01, "gas's_share_of_its_free_spin": 0.99, "from_its_centre_to_the_untouched_film's_nearest_atom_Å": 2.59, "film's_largest_move_Å": "H 0.05", "film's_strain_energy_eV": 0.0, "film's_bonds_changed": "none", "gas's_atoms_from_its_centre_Å": "N -0.12 -0.06 -0.61; O 0.11 0.06 0.53", "film's_atoms_within_4_Å_of_that_centre": "H 0.66 -2.45 0.67; O -1.32 2.87 -0.02; O 2.55 1.02 -1.62; O -2.23 -2.45 -0.42; H 1.40 -0.01 3.10; O 0.74 2.85 -1.75; O -3.45 -0.39 0.44; C 0.28 -3.47 0.79; Si -0.81 3.16 -1.54; O 2.54 -1.57 -2.07; H 1.29 1.74 3.00; O -1.63 2.23 -2.57; Si -1.27 -3.73 -0.21; Si 2.34 2.62 -1.89"}}, "cell 3": {"energy_above_the_free_gas_eV": {"r²SCAN+rVV10": -0.28, "rev-vdW-DF2": -0.27, "PBE0-D3(BJ)": -0.25, "r²SCAN": -0.11}, "r²SCAN+rVV10": {"zero-point_energy_above_the_free_gas's_eV": 0.02, "gas's_wavenumbers_per_cm": ["soft", 30, 50, 60, 110, 1970], "gas's_bonds_Å": [1.167], "nearest_contacts_Å": "N···O 2.88, N···H 2.91, N···H 3.07, N···H 3.07, N···H 3.13, N···H 3.20", "gas's_Bader_charge": -0.01, "gas's_share_of_its_free_spin": 0.99, "from_its_centre_to_the_untouched_film's_nearest_atom_Å": 3.08, "film's_largest_move_Å": "H 0.03", "film's_strain_energy_eV": 0.0, "film's_bonds_changed": "none", "gas's_atoms_from_its_centre_Å": "N 0.30 -0.31 0.45; O -0.26 0.27 -0.40", "film's_atoms_within_4_Å_of_that_centre": "O 3.07 -0.01 -0.27; H -0.78 -2.88 -0.83; H 1.60 -2.75 -0.46; H -2.21 -2.38 0.05; H -2.45 -0.57 2.07; H -1.35 0.41 3.02; H 2.21 1.39 2.14; H -1.48 -1.18 -3.03; C -1.82 -3.16 -0.62; H 0.73 1.15 -3.50; H 2.04 1.90 -2.56; C -2.23 -0.24 3.10; Si 3.48 -1.38 -1.04; Si 3.67 1.40 0.26; C 2.69 -2.87 -0.35"}}, "cell 4": {"energy_above_the_free_gas_eV": {"r²SCAN+rVV10": -0.32, "rev-vdW-DF2": -0.26, "PBE0-D3(BJ)": -0.24, "r²SCAN": -0.09}, "r²SCAN+rVV10": {"zero-point_energy_above_the_free_gas's_eV": 0.03, "gas's_wavenumbers_per_cm": [50, 90, 110, 130, 150, 1990], "gas's_bonds_Å": [1.164], "nearest_contacts_Å": "N···H 2.57, N···H 2.62, O···O 2.95, N···O 3.03, O···O 3.03, O···O 3.06", "gas's_Bader_charge": -0.01, "gas's_share_of_its_free_spin": 0.97, "from_its_centre_to_the_untouched_film's_nearest_atom_Å": 2.3, "film's_largest_move_Å": "H 0.27", "film's_strain_energy_eV": 0.02, "film's_bonds_changed": "none", "gas's_atoms_from_its_centre_Å": "N 0.50 -0.19 -0.32; O -0.44 0.17 0.28", "film's_atoms_within_4_Å_of_that_centre": "H 1.46 1.96 0.71; O -1.17 -2.73 -0.22; H 1.60 -0.53 -2.67; O -2.46 -0.24 -2.12; C 1.42 2.53 1.65; O -1.59 -0.44 2.93; O 1.45 -3.06 -0.13; O -1.27 3.09 0.59; O 0.87 0.41 3.38; H 2.36 1.06 -2.58; O -3.40 -1.36 0.09; Si -0.32 3.14 1.91; Si -0.70 0.73 3.60; Si 0.04 -3.78 -0.49; Si 2.13 1.34 2.89; C 2.54 0.01 -2.87; Si -2.64 -2.74 0.47; O -1.08 2.16 2.98; O 3.24 0.46 2.14; Si -3.78 -0.49 -1.20"}}, "cell 5": {"energy_above_the_free_gas_eV": {"r²SCAN+rVV10": -0.36, "rev-vdW-DF2": -0.31, "PBE0-D3(BJ)": -0.28, "r²SCAN": -0.14}, "r²SCAN+rVV10": {"zero-point_energy_above_the_free_gas's_eV": 0.03, "gas's_wavenumbers_per_cm": [50, 50, 90, 100, 180, 1980], "gas's_bonds_Å": [1.166], "nearest_contacts_Å": "N···O 2.76, N···O 2.78, O···H 2.94, O···H 2.94, O···H 3.22, N···O 3.26", "gas's_Bader_charge": -0.03, "gas's_share_of_its_free_spin": 0.97, "from_its_centre_to_the_untouched_film's_nearest_atom_Å": 2.93, "film's_largest_move_Å": "H 0.08", "film's_strain_energy_eV": 0.01, "film's_bonds_changed": "none", "gas's_atoms_from_its_centre_Å": "N -0.49 0.28 -0.27; O 0.43 -0.24 0.23", "film's_atoms_within_4_Å_of_that_centre": "O 0.59 1.65 -2.40; O -2.84 -0.98 0.53; H -0.76 -2.81 1.03; O -0.92 1.21 2.90; H 0.97 -3.06 0.86; O -1.83 -2.47 -1.40; O 1.56 -0.69 -3.04; O -0.27 -1.31 3.28; C 0.09 -3.38 1.43; Si -3.15 -1.66 -0.91; H 3.12 -2.01 0.19; Si 1.80 0.89 -3.17; Si 0.02 0.20 3.76; O 1.54 0.65 3.39; Si -0.75 2.42 -2.92; H 0.64 -3.35 -1.83; H 0.86 3.15 2.12; H -3.34 1.78 -0.91; O -2.01 1.39 -3.08"}}}, "notes_on_the_results": {"doubts": ["In cell 2, 1 of r²SCAN+rVV10's relaxations to a site didn't converge, so a lower site may have been missed."]}, "run_times": ["r²SCAN+rVV10 relaxation and vibrations of the free gas, in VASP (2 atoms): 623 s on 16 vCPUs (Intel Xeon).", "single points in r²SCAN+rVV10, then rev-vdW-DF2, then r²SCAN, then PBE0-D3(BJ), in VASP, 16 runs (2 to 130 atoms): 379 to 3,826 s each on 16 vCPUs (AMD EPYC, Intel Xeon).", "r²SCAN+rVV10 relaxation of the film alone, in VASP, 8 runs (128 atoms): 177 to 1,578 s each on 16 vCPUs (AMD EPYC, Intel Xeon).", "the search for sites and paths with the learned potential PET-MAD-S 1.6, 5 runs (130 atoms): 2,491 to 7,588 s each on 16 vCPUs (AMD EPYC, Intel Xeon).", "r²SCAN+rVV10 relaxation of the gas at a site, in VASP, 40 runs (130 atoms): 322 to 3,782 s each on 16 vCPUs (AMD EPYC, Intel Xeon).", "r²SCAN+rVV10 search for the saddle at a top, in VASP, 24 runs (130 atoms): 644 to 4,599 s each on 16 vCPUs (AMD EPYC, Intel Xeon).", "r²SCAN+rVV10 relaxations from both sides of the highest top, in VASP, 5 runs (130 atoms): 4,900 to 6,906 s each on 16 vCPUs (AMD EPYC, Intel Xeon).", "single points in r²SCAN+rVV10, in VASP, 10 runs (128 atoms): 261 to 445 s each on 16 vCPUs (AMD EPYC, Intel Xeon).", "r²SCAN+rVV10 vibrations of the gas in the held film, in VASP, 10 runs (130 atoms): 1,388 to 2,855 s each on 16 vCPUs (AMD EPYC, Intel Xeon)."]}